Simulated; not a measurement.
{"property": "XPS core-level shifts at a defect", "host": "α-quartz SiO₂", "formula": "SiO2", "space_group": "P3_221", "defect": "N on a site of O next to Zr on a site of Si", "symbol": "N_O–Zr_Si(+1)", "charge": 1, "series": ["Core-level shifts of N in α-quartz SiO₂", "Core-level shifts of Zr in α-quartz SiO₂", "Core-level shifts of the host's atoms around a guest on a site of O next to Zr on a site of Si in α-quartz SiO₂"], "method": "Every value is calculated by DFT, and not measured, in the plane-wave PAW program VASP 6.6.1. The cell has 144 sites, on a lattice from r²SCAN in our DFT code, with one mean-value k-point, a cutoff of 410 eV and the PAW files N, O, Si_GW and Zr_sv. The start is the lowest state of this charge in an earlier search of many sites, shapes and spins, in r²SCAN and HSE06. Its relaxation is in the meta-GGA r²SCAN, as a closed shell. That state's bonds, charges and core levels are used to choose at most three atoms, within 5.5 Å of the defect. On that structure, r²SCAN, the screened hybrid HSE06 and the GGA PBEsol give each one's binding energy as the difference of two total energies (ΔSCF), without and with a whole core hole. Its electron leaves the cell, the valence electrons relax, and the atoms and the other core electrons are held. The hole has no spin, and there is no spin–orbit coupling. Such an energy holds a constant of the PAW file, so only its shift is given, from a reference in the same supercell. Our own code aligns each cell with the perfect one by its far atoms' core levels, and takes out the potential of a charged defect's images, as Kumagai and Oba's point charges (Phys. Rev. B 89, 195205) in the crystal's calculated static permittivity. Bader charges are from critic2, with the smooth valence density summed in the whole density's basins, so they can differ from all-electron ones. The warm-ups start from neutral atoms' density, which in a charged cell draws a harmless warning from VASP's mixer (BRMIX).", "definitions": "A positive shift is to a higher binding energy. It's that between two peaks of one sample, with one Fermi level, in the limit of few defects. A defect that moves the Fermi level also moves all the peaks together, which isn't counted. A charged defect's own potential is counted, with no screening by free carriers or by a nearby defect of the other sign. The initial-state part is from the Kohn–Sham core level in the ground state, and the screening part is the rest, which is negative where the electrons screen the hole better than at the reference. The final state is the one that an SCF with a closed shell reached, and there are no satellites, widths or intensities. Few atoms lie beside a dilute defect, so a shift doesn't show that its peak could be seen. A small v is a vacancy.", "lab_check": "This method missed its lab check, whose mark was a mean miss of 25%. On 36 shifts of a host's atom with one or two known bonds changed, r²SCAN's mean miss was 0.63 eV, or 56% of the measured shifts' mean size (59% in HSE06 and 52% in PBEsol). Of the 34 that were measured at 0.3 eV or more, it gave 33 the right sign and 1 almost no shift, but it gave the smaller shift of Si–H in silicon the wrong sign. All are lines of O, C, Si, Ge or As, so no metal's line was checked, and none was measured at a lone defect in a bulk crystal. They are of the same bond at a surface, at an interface or in a film, where its strain, screening and charge differ. Our shift was too large in 13 of the 14 where our defect was charged (mostly O–H), and too small in 15 of the 22 where it was neutral. On 6 shifts between two forms of a guest, mostly in heavily doped or implanted samples, r²SCAN's mean miss was 2.55 eV (89%), with every sign right. Most of that miss is from two shifts in SiO₂ between forms of opposite charge, which it made about 2.5 times too large.", "known_error": "In our tests in r²SCAN, a cell about twice as large moved 35 shifts at 16 charged defects by a mean 0.02 eV (1.5% of their mean size) and at most 0.08, and 12 shifts at 6 neutral ones by a mean 0.04 eV (6%) and at most 0.15, at a deep defect in silicon. A cutoff of 600 eV with harder PAW files for the light elements moved 20 shifts by a mean 0.01 eV (0.7%). Like atoms' core levels in the perfect cells differ by up to 0.04 eV, and mostly by under 0.01, so a shift of under 0.1 eV means little. Searching 61 defects again, with three times the random moves, found a lower state at 7 of their 183 stable charges (4%).", "lines": [{"line": "N 1s", "atom": "N1", "which": "the defect's own N", "neighbours_in_r²SCAN": "1 O at 1.47 Å, 1 Si at 1.72 Å and 1 Zr at 2.06 Å", "Bader_charge_in_r²SCAN_e": -1.12, "against": "the line of N_O(-1) in the same crystal", "shift_eV": {"r²SCAN": 5.27, "HSE06": 5.35, "PBEsol": 5.17}, "agreement_between_methods": "The three methods agree on the sign. They span 0.18 eV, or 3% of their mean size.", "parts_in_r²SCAN_eV": {"initial_state": 5.58, "screening": -0.31}, "alignment_and_images_included_in_r²SCAN_eV": 1.52, "reference_sites_in_r²SCAN": [{"neighbours": "2 Si at 1.62 Å", "Bader_charge_e": -2.23}]}, {"line": "Zr 3d", "atom": "Zr2", "which": "the defect's own Zr", "neighbours_in_r²SCAN": "6 O at 1.91 to 2.66 Å and 1 N at 2.06 Å", "Bader_charge_in_r²SCAN_e": 2.57, "against": "the line of Zr_Si(0) in the same crystal", "shift_eV": {"r²SCAN": 1.15, "HSE06": 1.19, "PBEsol": 1.08}, "agreement_between_methods": "The three methods agree on the sign. They span 0.11 eV, or 10% of their mean size.", "parts_in_r²SCAN_eV": {"initial_state": 1.55, "screening": -0.4}, "alignment_and_images_included_in_r²SCAN_eV": 0.71, "reference_sites_in_r²SCAN": [{"neighbours": "4 O at 1.93 to 1.94 Å", "Bader_charge_e": 2.63}]}, {"line": "O 1s", "atom": "O3", "which": "the O whose bonds the defect changes most, or one of several such, which is on or near a site of its own, 1.4 Å from the nearest part of the defect", "neighbours_in_r²SCAN": "1 N at 1.47 Å, 1 Si at 1.67 Å and 1 Zr at 2.66 Å", "Bader_charge_in_r²SCAN_e": -0.98, "against": "the line of O in the perfect crystal", "shift_eV": {"r²SCAN": 1.12, "HSE06": 1.17, "PBEsol": 1.18}, "agreement_between_methods": "The three methods agree on the sign. They span 0.06 eV, or 5% of their mean size.", "parts_in_r²SCAN_eV": {"initial_state": 1.84, "screening": -0.72}, "alignment_and_images_included_in_r²SCAN_eV": 0.77, "reference_sites_in_r²SCAN": [{"neighbours": "2 Si at 1.61 to 1.62 Å", "Bader_charge_e": -1.62}]}], "structure_in_r²SCAN": {"shape": "One N lies 0.69 Å from a 2-fold site of O, with 1 O at 1.47 Å, 1 Si at 1.72 Å and 1 Zr at 2.06 Å. One Zr lies between the sites, with 6 O at 1.91 to 2.66 Å and 1 N at 2.06 Å. A 4-fold site of Si is empty, 1.68 Å from the N and 1.48 Å from the Zr. Those two atoms are 2.06 Å apart.", "largest_force_eV_per_Å": 0.03, "triplet_above_the_closed_shell_at_this_structure_and_k_point_eV": 3.63, "nearest_and_most_shifted_atoms": {"columns": "atom, x, y and z (Å from the defect's middle), Bader charge (e), and initial-state shift (eV; N 1s, O 1s, Si 2p and Zr 3d) from its own site in the perfect crystal, or for one of the defect's own atoms from its reference", "rows": ["N1 -0.994 0.566 0.131 -1.12 +5.58", "Zr2 0.927 0.157 -0.476 +2.57 +1.55", "O3 -1.251 -0.733 0.772 -0.98 +1.84", "Si4 -1.730 1.246 -1.267 +3.17 +0.95", "O5 0.488 -1.548 -1.281 -1.40 +0.45", "O6 1.790 -0.438 1.118 -1.42 +0.56", "O7 2.657 0.029 -2.054 -1.61 +2.09", "O8 2.475 2.060 -0.664 -1.62 +2.08", "O9 -0.304 1.728 -2.078 -1.61 +1.86", "Si10 -2.482 -0.721 1.902 +3.22 +0.66", "O11 -2.550 2.579 -0.901 -1.61 +0.89", "O12 -2.562 0.242 -2.184 -1.61 +0.93", "O13 -3.689 -0.081 1.062 -1.61 +0.41", "Si14 3.667 1.176 -1.411 +3.22 +1.60", "O15 -0.396 2.015 2.881 -1.61 +0.49", "Si16 1.228 -2.932 -1.659 +3.22 +0.53", "O17 4.576 0.585 -0.235 -1.61 +1.15", "Si18 0.093 3.026 -3.091 +3.23 +1.28", "O19 4.465 1.923 -2.553 -1.61 +1.23"]}, "references": {"N_O(-1)": "One N lies on a 2-fold site of O, with 2 Si at 1.62 Å.", "Zr_Si(0)": "One Zr lies on a 4-fold site of Si, with 4 O at 1.93 to 1.94 Å."}, "primitive_cell_Å": ["4.9192 0.0000 0.0000", "-2.4596 4.2602 0.0000", "0.0000 0.0000 5.4160"], "supercell_matrix": [[-2, 1, 0], [-2, -3, 0], [2, 1, 2]], "nearest_image_Å": 13}, "run_times": ["r²SCAN relaxation in VASP, with core levels and a triplet's single point, 3 runs (144 atoms): 1,055 to 1,890 s each on 16 vCPUs (AMD EPYC, Intel Xeon).", "r²SCAN relaxation of the perfect cell in VASP, with core levels and Bader charges (144 atoms): 271 s on 16 vCPUs (Intel Xeon).", "r²SCAN single point in VASP, and its Bader charges in critic2, 4 runs (144 atoms): 131 to 191 s each on 16 vCPUs (AMD EPYC, Intel Xeon).", "r²SCAN single points without a core hole and with each, in VASP, from a semilocal warm-up, 4 runs (144 atoms): 248 to 607 s each on 16 vCPUs (AMD EPYC, Intel Xeon).", "HSE06 single point without a core hole, in VASP, from a semilocal warm-up, 4 runs (144 atoms): 331 to 883 s each on 16 vCPUs (AMD EPYC, Intel Xeon).", "HSE06 single point with a core hole, in VASP, from a semilocal warm-up, 6 runs (144 atoms): 411 to 1,044 s each on 16 vCPUs (AMD EPYC, Intel Xeon).", "PBEsol single points without a core hole and with each, in VASP, from a semilocal warm-up, 4 runs (144 atoms): 157 to 410 s each on 16 vCPUs (AMD EPYC, Intel Xeon).", "PBEsol single point without a core hole, in VASP, from a semilocal warm-up (144 atoms): 74 s on 16 vCPUs (Intel Xeon)."]}